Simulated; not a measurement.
{"formula": "Cs2W3O9(TeO3)", "space_group": "P6_3", "property": "the elastic constants, and the bulk, shear and Young's moduli", "method": {"name": "small strains, starting from the crystal as relaxed in MS2", "program": "VASP 6.6.1", "run_in": "MS2", "as_run": ["VASP strained the relaxed crystal, in MS2."], "by_quantity": ["bulk modulus: MS2, Hill's mean"], "in_general": "The cell is strained slightly along each independent direction, its atoms are relaxed, and the elastic constants are read from the stresses, in the ground state's own method and magnetic order. The moduli are Hill's means for a dense polycrystal at 0 K. They say how a perfect crystal gives at first, and nothing of when it yields or breaks. Our DFT code, VASP or ABINIT gives the forces and stresses, and our own scripts fit the constants to them. Outside our DFT code they also relax the atoms, and they correct VASP's stress for its cutoff."}, "notes": ["VASP strained the relaxed crystal, in MS2."], "caution": "Some of these results are doubtful; see the notes after them.", "values": {"bulk_modulus_in_GPa": 53, "shear_modulus_in_GPa": 28, "Young's_modulus_in_GPa": 71}, "structure": {"cell": {"a": 7.329, "c": 12.568}, "sites": [["Cs", "2b", "1/3", "2/3", 0], ["Cs", "2b", "1/3", "2/3", 0.361], ["W", "6c", 0.1493, 0.338, 0.6664], ["Te", "2a", 0, 0, 0.4316], ["O", "6c", 0.09, 0.5483, 0.6301], ["O", "6c", 0.1214, 0.2475, 0.1743], ["O", "6c", 0.1279, 0.8651, 0.5025], ["O", "6c", 0.1932, 0.3861, 0.8028]], "relaxed_in": "MS2", "starting_structure": "a measured one from the Crystallography Open Database"}, "notes_on_the_results": {"notes": ["Elastic constants in GPa (atoms relaxed under strains of about 1%, x along a and y in the plane of a and b): C₁₁ = 158, C₁₂ = 63.7, C₁₃ = 26.7, C₃₃ = 43.1, C₄₄ = 16.6.", "A polycrystal, by Hill's mean: bulk modulus 53.2 GPa, shear modulus 27.9 GPa, Young's modulus 71.3 GPa, Poisson's ratio 0.28. The crystal is so anisotropic that the mean is only a rough guide, since Reuss's and Voigt's bounds put the bulk modulus between 40.4 and 65.9 GPa and the shear modulus between 23.6 and 32.2 GPa.", "The constants are rough, as a strained cell's atoms didn't fully settle."], "on_the_method": {"caveats": ["The constants are rough, as a strained cell's atoms didn't fully settle."]}}, "run_times": {"this_calculation": ["The learned potential PET-OMat, finite-difference Hessian to precondition DFT's relaxation, 5 runs (36 atoms): 10 to 20 s each on 4 vCPUs (Intel Xeon), summing to 70 s.", "VASP, MS2 relaxation in a fixed cell for the elastic constants, 3 runs (36 atoms, 48 k-points): from 12 min (5 steps) to 23 min (6 steps) on 16 vCPUs, summing to 55 min.", "VASP, MS2 relaxation in a fixed cell for the elastic constants (36 atoms, 48 k-points, 12 steps): 68 min on 32 vCPUs (AMD EPYC).", "VASP, MS2 relaxation in a fixed cell for the elastic constants, unconverged (36 atoms, 48 k-points, 26 steps): 2.3 h on 32 vCPUs (AMD EPYC).", "VASP, MS2 single point for the elastic constants (36 atoms, 48 k-points): 15 min on 16 vCPUs (AMD EPYC).", "Together these used 129 vCPU-hours."]}}